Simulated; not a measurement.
{"formula": "BiSnSbO6", "space_group": "P312", "property": "point defect", "of": {"defect": "Sb on Sn's site"}, "method": {"name": "r²SCAN supercell at one k-point, searched from several starting structures in PBEsol, corrected for its size, and set against HSE06's band edges", "program": "VASP 6.6.1, with our DFT code for the band edges and the permittivity, and pydefect 0.10.1 for the correction"}, "notes": ["Charges from +1 to −1 were calculated, in a supercell of 72 atoms whose images lie 9.9 Å apart. There, at one mean-value k-point, away from Γ, VASP relaxed ten defect structures with PBEsol, and then, with r²SCAN, the best at each charge that the defect held. A relaxation stops, often at its first step in the second functional, once it is predicted to gain under 4 meV more in the first or 8 meV in the second, and that gain is counted. One that runs out of steps may have up to 50 meV left. The size correction (after Kumagai and Oba) uses a static permittivity of 23 to 25 by axis.", "Only the nearest neighbours are listed, so longer bonds may be left out. In such a compound of Bi, HSE06's gap may be too wide as well as too narrow, and the levels' depths err with it. The edges' error also passes into the formation energies of charged states, and of those with a shallow or localised carrier.", "The remaining notes are on the crystal's structure and ground state.", "With spin–orbit coupling a gap in r²SCAN is usually too narrow, so it needn't be nearer the real one than the gap without."], "caution": "Some of these results are doubtful; see the notes after them.", "structure": {"cell": {"a": 5.357, "c": 4.965}, "sites": [["Bi", "1a", 0, 0, 0], ["Sn", "1d", "1/3", "2/3", 0.5], ["Sb", "1f", "2/3", "1/3", 0.5], ["O", "6l", 0.3697, 0.01, 0.2791]], "relaxed_in": "r²SCAN", "starting_structure": "a calculated one, made by putting other elements into a structure from the Materials Project or the Crystallography Open Database and relaxing it with the learned potential PET-OMat"}, "values": {"host_band_gap_eV": 3.45, "stable_charges": null, "transition_levels": [{"charges": "+1/0", "above_valence_band_eV": null, "below_conduction_band_eV": null}, {"charges": "0/-1", "above_valence_band_eV": null, "below_conduction_band_eV": null}], "formation_energy_with_fermi_level_at_valence_band_top_eV": {"+1": -2.23, "0": null, "-1": 3.83}, "formation_energy_with_fermi_level_in_mid_gap_eV": -0.51, "growth_for_these_energies": {"favours_the_defect": "most", "chemical_potentials_from_elements_at_0_K_eV": {"Sb": -2.34, "Sn": -3.41}, "in_equilibrium_with": ["the phases into which the crystal would decompose, in its place", "solid SnO₂ from the Materials Project", "solid BiSbO₄ from the Materials Project", "solid BiSb₃O₈ from our own calculations"]}, "opposite_growth": {"chemical_potentials_from_elements_at_0_K_eV": {"Sb": -2.97, "Sn": -3.41}, "in_equilibrium_with": ["the phases into which the crystal would decompose, in its place", "O₂ gas at 1000 K and 1 bar", "solid BiSbO₄ from the Materials Project", "solid Bi₂Sn₂O₇ from OQMD"], "adds_to_formation_energy_eV": 0.63}, "unpaired_electrons": {"+1": 0, "0": 1, "-1": 0}}, "ground_state": {"method": "r²SCAN", "program": "our DFT code", "energy_above_hull_meV_per_atom": 30, "magnetic_order": "none"}, "notes_on_the_results": {"notes": ["Aligned by the mean electrostatic potential, HSE06's valence-band top lies 0.48 eV below r²SCAN's, and its conduction-band bottom 0.21 eV above r²SCAN's, whose gap is 2.76 eV with the supercell's settings. These values leave out spin–orbit coupling, which narrows the ground state's gap by 0.39 eV. Unless it is said below, a deep level stays put while those edges move, so its depth changes by that edge's shift.", "At a charge of +1, it has 6 O at 2.00 Å, where Sn had 6 O at 2.07 Å. At a charge of −1, it has 6 O at 2.15 to 2.33 Å, where Sn had 6 O at 2.07 Å, and lies 0.3 Å off the site. At a charge of 0 the defect has the localised electron. 30% of its orbital is on one Sb, with 53% in all on six O nearby. The Sb's 6 bonds to O, of 2.00 Å, lengthen by 0.11 Å.", "These energies put the crystal 30 meV per atom above its competing phases of other formulas, which is within the functional's error, so it is taken as level with them, which narrows the chemical potentials' range or fixes them.", "The following capture's numbers are only for information, and aren't settled, since the energy of one of its two charges isn't. At a charge of 0 the defect can capture a hole from the valence-band top, which frees 2.97 eV. The atoms then move, by 1.7 amu^½ Å in mass-weighted distance, and give 1.27 eV to phonons, so the emission peaks at 1.71 eV. Of that relaxation, 0.33 eV is the correction for the cell's size, mostly for the ions' polarisation beyond it. The motion and its forces are only those within the cell. By the forces that set off that motion, the phonons' mean energy is 67 meV, and so the Huang–Rhys factor is 19. That makes the band 0.68 eV wide at half its height in the cold, and 0.74 eV at 300 K. The two states' parabolas cross 0.58 eV up, which is the classical barrier to capture without light. Any error in HSE06's gap passes into these energies.", "At a charge of 0 the electron is loosely trapped. In our tests such ones came out up to 1.1 eV deeper than in HSE06, so that charge's energy and levels aren't settled.", "These numbers aren't settled, and are only for information. The charges that came out stable are +1, 0 and −1. With the Fermi level at the valence-band top, the formation energy came out at 0.74 eV at a charge of 0. A localised carrier's energy is from an orbital of the distorted cell without it, and moves with its band edge from r²SCAN to HSE06. Counted from the valence-band top, the runs put the level (+1/0) at 2.98 eV and the level (0/−1) at 3.08 eV.", "O₂ is taken as no richer than at 1000 K and 1 bar, and all else is at 0 K. With the Fermi level less than 2.23 eV above the valence-band top its energy is below zero, so it would form until it had pushed the Fermi level back.", "Another form of this crystal is 1 meV per atom lower, so this one may be unstable to a distortion that this supercell can't hold.", "The remaining notes are on the crystal's structure and ground state.", "Without spin–orbit coupling, a wide gap in r²SCAN of an oxide of Bi is typically within about 10% of the measured edge of absorption."], "on_the_method": {"known_error": "This sort of defect wasn't checked systematically, but donors' levels deeper than 0.1 eV were 0.4 eV from measured ones on average, and anion vacancies' 0.6 eV; formation energies were 0.5 eV off for Schottky and Frenkel pairs, nearly all in halides, and a like calculation of neutral oxygen vacancies was 0.8 eV off."}}, "run_times": {"this_property": ["Our DFT code, r²SCAN single point (9 atoms, 96 k-points): 7 s on 4 vCPUs (AMD EPYC).", "Our DFT code, HSE06 single point with band energies (9 atoms, 96 k-points, bands at 2 k-points): 46 s on 16 vCPUs (Intel Xeon).", "Our DFT code, r²SCAN single point with band energies (9 atoms, 150 k-points, bands at 4 k-points): 14 s on 4 vCPUs (Intel Xeon).", "Our DFT code, r²SCAN DFPT Γ-point phonons, permittivity and Born charges with their ground state (9 atoms, 96 k-points, further k-points of its own for the field's response): 39 s on 16 vCPUs (Intel Xeon).", "pydefect, finite-size charge corrections, 15 runs: 2 to 5 s each on 4 vCPUs (AMD EPYC), summing to 52 s.", "Its runs, timed or not, include those on the perfect crystal, and any on an element, but not those behind its hull of competing phases."]}}